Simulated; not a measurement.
{"material": "amorphous Hf₅₂Zr₂₄Ta₁₅Al₉ oxide", "nominal_atomic_percent": {"Al": 2.97, "Hf": 17.16, "O": 67.0, "Ta": 4.95, "Zr": 7.92}, "how_its_cells_were_made": "The learned potential PET-MAD-S 1.6 cooled 6 melts of about 100 atoms (starting temperature 4400 to 4500 K) at 96 to 99 K/ps, with its pressure corrected to DFT's, to 45% of their starting temperature, and then to 300 K in a few ps. VASP, in r²SCAN+rVV10 without spin, then relaxed each glass's atoms and volume at 0 K. Springs kept the hot anions from pairing. So fast a quench leaves more disorder than a real glass has, and the composition may really crystallise or unmix.", "cell": "Number 5 of 6. One cell's values scatter about the glass's.", "atoms_in_the_cell": {"Al": 3, "Hf": 17, "O": 67, "Ta": 5, "Zr": 8}, "structure": {"method": "A learned potential's quench, last relaxed in r²SCAN+rVV10 by our DFT code.", "cubic_cell_side_angstrom": 10.721, "positions_angstrom": {"Al": [[8.48, 1.53, 0.67], [5.16, 2.2, 5.46], [2.54, 1.36, 1.85]], "Hf": [[3.67, 6.6, 8.76], [0.4, 3.18, 1.1], [5.97, 7.98, 2.56], [8.16, 7.39, 7.24], [3.59, 5.52, 1.7], [1.3, 9.63, 5.13], [9.31, 4.39, 9.19], [3.42, 3.29, 9.68], [4.97, 9.61, 6.68], [9.13, 10.04, 9.0], [10.54, 10.0, 1.78], [3.55, 6.78, 5.45], [3.02, 9.12, 0.38], [5.53, 3.0, 2.17], [0.75, 7.45, 7.52], [6.58, 1.74, 8.53], [0.97, 6.27, 10.67]], "O": [[2.92, 6.3, 3.56], [6.37, 9.73, 3.55], [9.35, 2.76, 10.52], [0.7, 8.9, 3.28], [4.18, 8.94, 2.28], [8.91, 9.6, 2.95], [9.64, 3.83, 2.38], [1.86, 10.48, 1.5], [5.86, 10.42, 8.35], [4.2, 1.43, 2.49], [9.77, 3.48, 7.37], [4.61, 7.68, 7.15], [9.86, 6.43, 6.52], [5.94, 2.73, 6.92], [1.33, 4.2, 5.27], [8.04, 1.08, 4.92], [1.13, 1.13, 6.16], [8.38, 5.55, 0.38], [2.42, 6.29, 7.2], [1.51, 2.43, 2.87], [7.95, 5.91, 8.6], [9.95, 10.15, 5.39], [7.29, 1.9, 1.89], [2.13, 2.32, 0.44], [10.29, 6.82, 1.49], [1.47, 4.99, 1.75], [4.79, 5.09, 5.8], [7.46, 8.45, 9.04], [4.12, 4.53, 8.25], [2.9, 5.44, 10.32], [10.15, 5.88, 3.84], [7.63, 6.81, 3.13], [0.42, 4.33, 10.21], [7.58, 0.45, 10.24], [4.38, 3.8, 0.78], [2.2, 7.45, 1.28], [1.37, 7.52, 5.28], [4.97, 2.1, 9.56], [5.29, 0.43, 5.33], [2.32, 0.33, 4.07], [6.88, 8.63, 0.77], [2.21, 2.26, 8.45], [9.71, 8.64, 7.78], [7.04, 6.02, 6.25], [4.69, 4.57, 3.11], [7.32, 8.92, 6.02], [5.61, 6.06, 9.2], [1.41, 9.34, 7.14], [10.6, 0.54, 8.31], [1.97, 7.69, 9.41], [6.18, 2.85, 4.19], [7.22, 4.39, 2.53], [9.94, 1.2, 1.7], [8.21, 0.73, 7.65], [2.26, 10.33, 9.7], [4.65, 10.57, 0.37], [7.36, 3.53, 8.91], [10.01, 9.53, 10.7], [10.52, 6.29, 9.0], [4.6, 8.34, 9.88], [5.31, 7.08, 4.24], [8.24, 4.29, 4.85], [5.36, 6.54, 1.2], [3.6, 9.0, 5.12], [10.16, 2.52, 4.79], [3.54, 0.06, 7.26], [3.48, 2.53, 5.19]], "Ta": [[1.91, 0.45, 8.12], [8.09, 9.97, 4.57], [1.71, 2.42, 4.78], [5.95, 9.74, 10.16], [8.89, 5.64, 2.29]], "Zr": [[9.76, 1.37, 6.52], [6.97, 6.8, 10.35], [10.1, 4.65, 5.6], [6.08, 4.78, 7.63], [6.28, 5.27, 4.39], [8.31, 2.71, 3.6], [1.05, 6.89, 3.17], [4.25, 10.4, 3.67]]}}, "density": {"method": "The volume that VASP's r²SCAN+rVV10 gave after the learned potential's quench.", "known_error": "It was 4% from the measured density (root mean square) in 45 oxide glasses and dense films.", "g_per_cm3": 7.84}, "thermal_conductivity": {"method": "Calculated by the harmonic theory of Allen and Feldman, in r²SCAN+rVV10 without spin, by our plane-wave PAW DFT code. That relaxed the cell's atoms again at its volume, to 0.003 eV/Å, and found its force constants by perturbation theory, at 500 eV and Γ. They were interpolated to 4×4×4 wavevectors, with the long-ranged forces of the Born charges. A mode's diffusivity sums its couplings to the others by the heat flux, and we gave that sum's delta function a Gaussian's standard deviation of 1.2 meV, which is four spacings of the lower half of the modes. The modes have Bose–Einstein statistics, and the structure is frozen at every temperature. Anharmonicity, the long free paths of sound waves, any electrons' heat and a film's interfaces are left out.", "known_error": "It usually reads low, and it failed its check on films. For about 55 bulk oxide glasses at room temperature, it gave a median 0.8 of the measured value, and 0.65 to 1.1 for eight in ten. About a quarter of those were measured as diffusivities, which we multiplied by our own heat capacities. For 19 oxide and nitride films the median was 0.8 too, but that range was 0.5 to 1.6, and it predicted the changes between one laboratory's films no better than assuming none. In–Zn and In–Ga–Zn oxides read 0.45 to 0.75, and no oxide of Hf or Zr could be checked. Other temperatures are nearly unchecked, and the cold values can be much lower still, as Si₃N₄'s was at 100 K.", "at_300_k_w_per_m_k": 0.837, "along_x_y_and_z_at_300_k_w_per_m_k": [0.875, 0.77, 0.865], "by_temperature_w_per_m_k": {"100 K": 0.395, "150 K": 0.557, "200 K": 0.681, "250 K": 0.771, "300 K": 0.837, "400 K": 0.919, "500 K": 0.966, "600 K": 0.994}}, "dielectric_response": {"method": "Perturbation theory in r²SCAN+rVV10 by our DFT code, on a shifted 2×2×2 mesh, with the ions' part from the harmonic modes at Γ. One soft mode can dominate that part in a cell.", "known_error": "These weren't themselves checked against measurements. In 356 oxide cells both constants were a median 2% above those of a method in VASP, whose static constant erred by about 25% against measured oxides. That one was 1.6 to 1.8 times too high for five of nine films with much La or Zr, and only 0.4 to 0.6 of the four highest measured constants, those of Nb₂O₅, SrTa₂O₆, LaLuO₃ and a bismuth borate.", "electronic_dielectric_constant": 4.35, "static_dielectric_constant": 19.3, "mean_born_charges_e": {"Al": 3.15, "Hf": 5.1, "O": -2.46, "Ta": 5.86, "Zr": 4.95}}, "run_times": ["r²SCAN+rVV10 relaxation, perturbation theory with a field and Allen–Feldman sums in our DFT code (100 atoms): 752 s on 16 vCPUs (AMD EPYC)."]}